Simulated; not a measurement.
{"formula": "LiAgCu2Br4", "space_group": "I-42m", "property": "electric field gradients and quadrupole couplings", "method": {"name": "r²SCAN+rVV10", "program": "dft", "known_error": "In our tests on 74 crystals, 83 quadrupole couplings of various elements lay typically 10% from the measured ones, and within 25% four times in five, though small ones can be far off."}, "notes": ["The gradients are for atoms at rest. Vzz is the tensor's principal value of largest size. A coupling is the size of eQVzz/h, for the isotope's tabulated quadrupole moment Q (Stone, IAEA, INDC(NDS)-0833, 2021).", "The remaining notes are on the crystal's structure and ground state.", "r²SCAN binds monovalent Cu in halides too weakly against divalent Cu and the metal, by 0.3 to 0.5 eV for each Cu atom in our tests against measurement. So it makes the real CuCl, CuBr and CuI unstable, and halides with less Cu too stable.", "r²SCAN+rVV10 puts Cu's and Ag's filled d levels too high, so such a compound's gap is typically 1 to 2 eV too narrow, and can close."], "values": {"sites": {"Li": {"Vzz_1e21_V_per_m2": -0.041, "asymmetry": 0.0, "isotope": "7Li", "quadrupole_coupling_size_MHz": 0.04, "highest_NQR_line_MHz": 0.02}, "Ag": {"Vzz_1e21_V_per_m2": -0.68, "asymmetry": 0.0}, "Cu": {"Vzz_1e21_V_per_m2": 0.79, "asymmetry": 0.0, "Vzz_axis": "along c", "isotope": "63Cu", "quadrupole_coupling_size_MHz": 4.22, "highest_NQR_line_MHz": 2.11}, "Br": {"Vzz_1e21_V_per_m2": -9.08, "asymmetry": 0.58, "isotope": "79Br", "quadrupole_coupling_size_MHz": 67.8, "highest_NQR_line_MHz": 35.7}}}, "structure": {"cell": {"a": 5.769, "c": 11.7}, "sites": [["Li", "2a", 0, 0, 0], ["Ag", "2b", 0, 0, 0.5], ["Cu", "4d", 0, 0.5, 0.25], ["Br", "8i", 0.2359, 0.2359, 0.1353]], "relaxed_in": "r²SCAN+rVV10", "starting_structure": "a calculated one from the Alexandria database"}, "ground_state": {"method": "r²SCAN+rVV10", "program": "dft", "energy_above_hull_meV_per_atom": 57, "magnetic_order": "none"}, "notes_on_the_results": {"notes": ["By Löwdin's projections, Cu's d orbitals hold 9.92 electrons, and dxy + dx²−y² − (dxz + dyz)/2 − dz² is 0.00, with z along the axis of Vzz. These counts move charge from anions to cations, so they compare only between sites with like neighbours, and to about 0.03 electron. A positive imbalance makes Vzz more positive, but uneven p orbitals, which aren't counted, often outweigh it."]}, "run_times": {"this_property": ["r²SCAN+rVV10 single point with electric field gradients (8 atoms, 200 k-points): 17 s on 4 vCPUs (Intel Xeon).", "r²SCAN+rVV10 single point (8 atoms, 200 k-points): 24 s on 4 vCPUs (Intel Xeon).", "Together these used 2.7 vCPU-minutes."]}}